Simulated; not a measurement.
{"formula": "Ca2TiGeO6", "space_group": "P4/mmm", "property": "relaxed structure and formation energy", "method": {"name": "r²SCAN", "program": "dft", "known_error": "On oxides and halides in our tests, it missed measured formation enthalpies by 0.07 eV per atom and volumes by 1% on average. Its competing phases and elements may have used any of our builds. Put on one zero, their energies agreed within 0.13 meV per atom in nine of ten, but about one magnetic run in fifty ended in another state."}, "notes": ["A learned potential took the relaxation's first steps, and DFT finished it. No distortion of lower symmetry was looked for, except any that an order of spins or orbitals brings, so the crystal may be unstable against one.", "The hull is built from a list of measured and predicted phases of these elements, in the same method. Most of those were relaxed by a learned potential and then loosely by DFT, which in a few left the potential's cell as it was.", "In our tests the cohesive energies of 22 transition metals missed by 0.4 eV per atom on average, and a compound carries its elements' errors in proportion.", "A label such as O1 counts that element's sites, in the structure's order.", "The formation energy is relative to fcc Ca, ω-Ti (lower in r²SCAN than its usual form), diamond Ge and O₂ molecules.", "Our list of phases has no other structure of this formula, so none was compared.", "In a wide-gap oxide of Ti, V, Nb, Ta, Mo or W, the gap in r²SCAN is typically 0 to 15% below the measured edge of absorption, by our tests."], "values": {"formation_energy_eV_per_atom": -2.925, "energy_above_hull_meV_per_atom": 67, "cohesive_energy_eV_per_atom": 5.9, "band_gap_eV": 3.03, "gap_is_direct": false, "least_direct_gap_eV": 3.15, "density_g_per_cm3": 4.52, "volume_Å3_per_atom": 10.91, "magnetic_order": "none", "dimensions_of_bonding": 3, "is_polar": false, "nearest_neighbours_Å": {"Ge–O": 1.85, "Ti–O": 1.91, "Ca–O": 2.67}, "neighbours": {"Ca": "12 O (4 at 2.67 and 8 at 2.69 Å) [CaO₁₂ cuboctahedron]", "Ti": "6 O (2 at 1.91 and 4 at 1.93 Å) [TiO₆ octahedron]", "Ge": "6 O (4 at 1.85 and 2 at 1.91 Å) [GeO₆ octahedron]", "O1": "2 Ti at 1.91 Å (180° apart) and 4 Ca at 2.67 Å", "O2": "2 Ge at 1.91 Å (180° apart) and 4 Ca at 2.67 Å", "O3": "1 Ge at 1.85 Å, 1 Ti at 1.93 Å (Ge–O–Ti 180°) and 4 Ca at 2.69 Å"}, "shortest_distances_of_other_pairs_Å": {"Ca–Ti": 3.28, "Ca–Ge": 3.28, "Ca–Ca": 3.78, "Ti–Ge": 3.78, "Ti–Ti": 3.82, "Ge–Ge": 3.82}, "lowest_mixture_of_other_formulas": [{"formula": "CaGeO3", "space_group": "I4_1/a", "share_of_atoms": 0.5, "formation_energy_eV_per_atom": -2.536, "structure_is_from": "the Materials Project"}, {"formula": "CaTiO3", "space_group": "Pnma", "share_of_atoms": 0.5, "formation_energy_eV_per_atom": -3.447, "structure_is_from": "the Materials Project"}], "energy_above_that_mixture_meV_per_atom": 67}, "structure": {"cell": {"a": 5.345, "c": 3.818}, "sites": [["Ca", "2e", 0, 0.5, 0.5], ["Ti", "1a", 0, 0, 0], ["Ge", "1c", 0.5, 0.5, 0], ["O", "1b", 0, 0, 0.5], ["O", "1d", 0.5, 0.5, 0.5], ["O", "4j", 0.2547, 0.2547, 0]], "relaxed_in": "r²SCAN", "before_relaxation": {"source": "a calculated one from the Alexandria database", "space_group": "P4/mmm", "cell": {"a": 5.404, "c": 3.865}, "sites": [["Ca", "2e", 0, 0.5, 0.5], ["Ti", "1a", 0, 0, 0], ["Ge", "1c", 0.5, 0.5, 0], ["O", "1b", 0, 0, 0.5], ["O", "1d", 0.5, 0.5, 0.5], ["O", "4j", 0.2543, 0.2543, 0]]}}, "notes_on_the_results": {"notes": ["Through its 12 O, Ca shares faces with 6 Ca, 4 Ti and 4 Ge, and corners with 12 Ca. Through its 6 O, Ti shares faces with 8 Ca, and corners with 2 Ti (Ti–O–Ti 180°) and 4 Ge. Through its 6 O, Ge shares faces with 8 Ca, and corners with 4 Ti and 2 Ge (Ge–O–Ge 180°).", "No moments survive from a start with parallel spins.", "The band gap is indirect, from Z to Γ. The least direct gap lies at Γ."]}, "run_times": {"relaxation_and_ground_state": ["The learned potential PET-MAD, first guess at the structure, which DFT may not use (10 atoms): 12 s on 4 vCPUs (AMD EPYC).", "r²SCAN single point, 2 runs (10 atoms): 9 s (72 k-points, spin-polarised) and 12 s (350 k-points) on 4 vCPUs (Intel Xeon).", "r²SCAN relaxation (10 atoms, 72 k-points, 5 steps): 10 s on 4 vCPUs (Intel Xeon).", "r²SCAN single point with band energies, 2 runs (10 atoms, 72 k-points): 11 s (bands at 12 k-points) and 18 s (bands at 74 k-points) on 4 vCPUs (Intel Xeon).", "Together these used 4.8 vCPU-minutes."]}}